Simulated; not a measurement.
{"formula": "Sb2PoSe2", "space_group": "R3m", "property": "refractive index and optical absorption", "method": {"name": "r²SCAN+rVV10 by independent particles, moved to HSE06's gap, without excitons, local fields, phonons or spin–orbit coupling", "program": "dft", "known_error": "In our test on PbTe, whose gap spin–orbit coupling nearly closes, this method falsely made it a solar cell of 28% efficiency."}, "notes": ["Local fields would lower the index and the absorption most for light polarised perpendicular to its layers. In our tests on four layered semiconductors, that index less the one within the layers was 0.2 to 0.6 too high, so a large birefringence may be half the real one, and a small one many times too small or of the wrong sign.", "The onsets share the error of HSE06's gap. We have no test against measurement on compounds of Po or At, and in our tests on 56 of Tl, Pb or Bi, HSE06 without spin–orbit coupling missed the measured gap by 0.5 eV on average, and was usually too wide.", "Coordinates of k are in the reciprocal axes of the conventional cell.", "The remaining notes are on the crystal's structure and ground state.", "Rough estimates, from structures that learned potentials relaxed, put some other structures of this formula higher, and DFT didn't calculate them.", "Nearly all the compounds of Po from which the hull is built are copies of like elements' compounds, so a missing competing phase is likelier than usual.", "Without spin–orbit coupling, the gap in r²SCAN+rVV10 of a compound of Pb, Bi or Po can be far wider than the real one, as it is in PbTe and Bi₂Te₃.", "With spin–orbit coupling a gap in r²SCAN+rVV10 is usually too narrow, so it needn't be nearer the real one than the gap without."], "caution": "Some of these results are doubtful; see the notes after them.", "structure": {"cell": {"a": 4.158, "c": 29.439}, "sites": [["Sb", "3a", 0, 0, 0], ["Sb", "3a", 0, 0, 0.2099], ["Po", "3a", 0, 0, 0.396], ["Se", "3a", 0, 0, 0.6028], ["Se", "3a", 0, 0, 0.8256]], "relaxed_in": "r²SCAN+rVV10", "starting_structure": "a guess, made by putting other elements into another crystal's structure, with its cell estimated from like compounds, by learned potentials and a fit to DFT's volumes"}, "values": {"refractive_index_at_long_wavelengths": 5.71, "electronic_permittivity": 32.6, "refractive_index_at_589_nm": 5.81, "refractive_index_at_589_nm_by_polarisation": {"across c": 5.11, "along c": 7.35}, "birefringence_at_long_wavelengths": 0.564, "birefringence_at_589_nm": 2.235, "abbe_number": null, "onset_of_direct_absorption_at_1_per_μm_eV": 0.66, "onset_above_band_gap_eV": 0.0, "onset_of_direct_absorption_at_10_per_μm_eV": 1.02, "direct_absorption_at_589_nm_per_μm": 85, "efficiency_of_an_ideal_solar_cell_0.5_μm_thick_by_direct_absorption_percent": 21.5}, "ground_state": {"method": "r²SCAN+rVV10", "program": "dft", "energy_above_hull_meV_per_atom": 6, "magnetic_order": "none"}, "notes_on_the_results": {"notes": ["Spin–orbit coupling takes much of HSE06's gap, so this spectrum, which lacks it, may be far from the real one.", "Every transition is moved up by 0.11 eV, which makes the least direct gap 0.66 eV, as in HSE06. That is also its band gap.", "The transition across r²SCAN+rVV10's least direct gap, at a point near k = (0.01, 0.04, 0.13), is allowed: its Kane energy 2|p|²/m is 2.53 eV, as a mean over polarisations (3.0 across c and 1.7 along c).", "Up to 8 eV, the mean ε₂, smoothed by 0.1 eV, has a peak of 51 at 2.3 eV.", "Light of 589 nm lies above the direct gap, so the index there is the real part of a complex one, which we haven't tested and which can change fast with the wavelength. The mean index doesn't rise from 656 nm to 486, where it is 6.06 and 3.98, so it has no Abbe number.", "Sunlight (AM1.5G) offers 61.1 mA/cm² above the band gap of 0.66 eV, of which a film 500 nm thick on a mirror, with no reflection at its front, absorbs 61.0. With only the radiative loss of a perfect absorber with that gap, a film's efficiency would be 21.5%.", "Spin–orbit coupling, which is left out, leaves little or no band gap, and may move the onsets too. A solar cell's efficiency could be far from this one."]}, "run_times": {"this_property": ["HSE06 single point with band energies (5 atoms, 121 k-points, bands at 9 k-points): 78 s on 16 vCPUs (Intel Xeon).", "r²SCAN+rVV10 single point with independent-particle optics, 2 runs (5 atoms, 338 k-points): 47 s (1 k-point for the optics, 9 empty bands) and 30 min (27 empty bands, k·p interpolation between the k-points) on 4 vCPUs (Intel Xeon).", "Together these used 2.4 vCPU-hours."]}}